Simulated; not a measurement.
{"formula": "Ho4GaSbS9", "space_group": "Aea2", "property": "Bader charges", "method": {"name": "r²SCAN, with Bader's analysis of the density", "program": "our DFT code", "known_error": "In our tests on ten compounds of lanthanides with 4f in the core, our DFT code's charge on the lanthanide was 0.03 to 0.08 e higher than VASP's, and no other element's differed by more."}, "notes": ["Sites are numbered by element in the order of the structure's list, and are given only where an element's atoms differ by 0.05 e or more.", "A Bader charge is not an oxidation state: in a salt it's usually smaller, and in an alloy it also counts how the atoms share the space.", "Our own script averages the atoms' charges, and gives any maximum of the density on a bond between two like atoms of a non-metal or metalloid to those atoms.", "The values leave out spin–orbit coupling.", "The remaining notes are on the crystal's structure and ground state.", "Ho is calculated as trivalent, with its 4f electrons held in the core, so their moment and levels are left out. Its PAW file is pslibrary's, regenerated with an added f projector that was set by agreement with VASP.", "The gap in r²SCAN is usually too narrow, but the 4f levels that are left out, above all Pr's and Tb's, can really lie inside a wide gap, and make the real one narrower still.", "The ground state's values with spin–orbit coupling are our DFT code's without it, plus the changes that VASP finds in r²SCAN, since our DFT code can't add it with our PAW files that hold 4f electrons in the core."], "structure": {"cell": {"a": 13.445, "b": 13.798, "c": 14.046}, "sites": [["Ho", "8b", 0.0994, 0.1713, 0], ["Ho", "8b", 0.1039, 0.109, 0.4541], ["Ho", "8b", 0.1873, 0.1656, 0.7192], ["Ho", "8b", 0.189, 0.3899, 0.4923], ["Ga", "8b", 0.0899, 0.3944, 0.2271], ["Sb", "8b", 0.1144, 0.4203, 0.7632], ["S", "4a", 0, 0, 0.0086], ["S", "4a", 0, 0, 0.6333], ["S", "8b", 0.0153, 0.1926, 0.8196], ["S", "8b", 0.0696, 0.2541, 0.5748], ["S", "8b", 0.0822, 0.095, 0.2577], ["S", "8b", 0.0994, 0.4093, 0.9369], ["S", "8b", 0.1887, 0.2998, 0.1321], ["S", "8b", 0.1964, 0.4866, 0.3165], ["S", "8b", 0.244, 0.2318, 0.3877], ["S", "8b", 0.2461, 0.0577, 0.0715]], "relaxed_in": "r²SCAN", "starting_structure": "a measured one from the Crystallography Open Database"}, "values": {"mean_charges_e": {"Ho": 1.98, "Ga": 1.34, "Sb": 1.24, "S": -1.17}, "charges_of_unlike_sites_e": {"S1": -1.31, "S2": -1.04, "S3": -1.14, "S4": -1.3, "S5": -0.95, "S6": -1.1, "S7": -1.16, "S8": -1.11, "S9": -1.28, "S10": -1.29}, "mean_basin_volumes_Å3": {"Ho": 15.2, "Ga": 11.9, "Sb": 21.5, "S": 25.7}}, "ground_state": {"method": "r²SCAN", "program": "our DFT code", "energy_above_hull_meV_per_atom": 0, "magnetic_order_without_4f_moments": "none"}, "run_times": {"this_property": ["Our DFT code, r²SCAN single point with Bader charges (60 atoms, 32 k-points): 88 s on 16 vCPUs (AMD EPYC)."]}}